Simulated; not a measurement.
{"formula": "ZnCo2O4", "space_group": "Fd-3m", "property": "relaxed structure and ground state", "method": {"name": "LAK", "program": "VASP 6.6.1", "in_general": "The crystal is relaxed with density functional theory in VASP, a plane-wave PAW code, using LAK, a meta-GGA functional, with spin. DFT starts from a learned potential's guess (PET-MAD or PET-OMat) where that lies near the starting structure, and from the starting structure too where the guess goes far. A few collinear magnetic orders are tried wherever a moment survives, and the relaxation keeps the starting symmetry unless such an order lowers it. All this is at 0 K, for perfectly ordered crystals, without zero-point energy, spin–orbit coupling, a Hubbard U or long-range dispersion forces. VASP gives the energies, forces and stresses, and our own optimiser moves the atoms and the cell, with the stress corrected for the finite cutoff."}, "structure": {"origin_choice": 2, "cell": {"a": 8.158}, "sites": [["Zn", "8a", 0.125, 0.125, 0.125], ["Co", "16d", 0.5, 0.5, 0.5], ["O", "32e", 0.264, 0.264, 0.264]], "relaxed_in": "LAK", "starting_structure": "a calculated one from the Materials Project", "before_relaxation": {"space_group": "Fd-3m", "origin_choice": 2, "cell": {"a": 8.067}, "sites": [["Zn", "8a", 0.125, 0.125, 0.125], ["Co", "16d", 0.5, 0.5, 0.5], ["O", "32e", 0.2641, 0.2641, 0.2641]]}}, "values": {"volume_Å3_per_atom": 9.7, "density_g_per_cm3": 6.05, "formation_energy_eV_per_atom": -1.629, "band_gap_eV": 2.05, "least_direct_gap_eV": 2.07, "magnetic_order": "none"}, "notes_on_the_results": {"notes": ["Relaxed ZnCo₂O₄: space group Fd-3m, 14 atoms in the primitive cell, 9.70 Å³ per atom, 6.05 g/cm³", "Neighbours: Zn has 4 O at 1.96 Å [ZnO₄ tetrahedron]. Co has 6 O at 1.93 Å [CoO₆ octahedron, angles 83 to 97°]. O has 3 Co at 1.93 Å and 1 Zn at 1.96 Å. The shortest Co–Co distance is 2.88 Å, Zn–Co 3.38 Å and Zn–Zn 3.53 Å.", "Formation energy: −1.629 eV per atom, from hcp Zn (space group P6_3/mmc), ferromagnetic fcc Co (space group Fm-3m; LAK puts this form 66 meV per atom lower than hcp Co) and O₂ molecules.", "Magnetism: no moments.", "This is the lowest state found from seven collinear starts. On the structure relaxed from parallel spins, rougher runs with fewer k-points give the states these energies in meV per Co, by the share of Co–Co pairs that are opposed: no moments, −376; 1/3 at 2.98 Å and 2/3 at 5.96 Å (3.0 μB on Co), −2.8; parallel (3.0 μB on Co), 0; half at 2.98 Å and none at 5.96 Å (3.0 μB on Co), +5.6. With each relaxed and with the full k-points, this state lies 736 meV per Co below parallel spins. The list leaves out further states, from +7.3 up. In the list, the state at 0 is a metal.", "Band gap (LAK): 2.05 eV, indirect, from a point near k = (1, 0.2, 0.2) to a point near k = (0.9, 0, 0). At their nearest, the two edges' k-points lie 0.23 Å⁻¹ apart. The least direct gap is 2.07 eV, at a point near k = (0.9, 0, 0). Here k is in the reciprocal axes of the conventional cell."]}, "run_times": {"this_calculation": ["VASP, LAK single point, 10 runs: from 1.8 min (14 atoms, 5×5×5 k-mesh, light settings) to 30 min (28 atoms, 54 k-points, spin-polarised, light settings) on 4 vCPUs (Intel Xeon), summing to 1.7 h.", "VASP, LAK single point (28 atoms, 54 k-points, spin-polarised, light settings): 53 min on 16 vCPUs (AMD EPYC).", "The learned potential PET-OMat, finite-difference Hessian to precondition DFT's relaxation, 2 runs (14 atoms): 8 to 16 s each on 4 vCPUs.", "VASP, LAK relaxation (14 atoms, 6×6×6 k-mesh, spin-polarised, 5 steps): 14 min on 16 vCPUs (Intel Xeon).", "VASP, LAK relaxation (14 atoms, 5×5×5 k-mesh, 6 steps): 13 min on 4 vCPUs (Intel Xeon).", "VASP, LAK single point with band energies (14 atoms, 4×4×4 k-mesh, bands at 57 k-points): 9.6 min on 4 vCPUs (Intel Xeon).", "Together these used 26 vCPU-hours."]}}